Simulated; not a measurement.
{"formula": "GaSe", "space_group": "P-6m2", "property": "point defect", "of": {"defect": "F on Se's site", "site": ["Se", "2g", 0, 0, 0.3523]}, "method": {"name": "DD-RSH-CAM supercell at one k-point, with the atoms held where r²SCAN+rVV10 left them after a search in PBEsol, and corrected for its size", "program": "VASP 6.6.1, with our DFT code for the band gap and the permittivities, and pydefect 0.10.1 for the correction", "known_error": "Seventeen donors' levels were 0.19 eV from measured ones on average, but the six deeper than 0.1 eV were 0.4 off and the worst 1.7."}, "notes": ["Only the nearest neighbours are listed, so longer bonds may be left out.", "The remaining notes are on the crystal's structure and ground state.", "The gap in r²SCAN+rVV10 is typically 20 to 30% too narrow, by our tests."], "caution": "Some of these results are doubtful; see the notes after them.", "structure": {"cell": {"a": 3.755, "c": 16.06}, "sites": [["Ga", "2g", 0, 0, 0.0757], ["Ga", "2h", "1/3", "2/3", 0.4243], ["Se", "2g", 0, 0, 0.3523], ["Se", "2i", "2/3", "1/3", 0.1478]], "relaxed_in": "r²SCAN+rVV10", "starting_structure": "a measured one from the Crystallography Open Database"}, "values": {"host_band_gap_eV": 2.21, "stable_charges": [1, 0, -1], "transition_levels": [{"charges": "+1/0", "above_valence_band_eV": 0.98, "below_conduction_band_eV": 1.23}, {"charges": "0/-1", "above_valence_band_eV": 1.13, "below_conduction_band_eV": 1.08}]}, "ground_state": {"method": "r²SCAN+rVV10", "program": "our DFT code", "energy_above_hull_meV_per_atom": 0, "magnetic_order": "none"}, "notes_on_the_results": {"notes": ["Charges from +1 to −1 were calculated, in a supercell of 56 atoms whose images lie 9.9 Å apart. There, at one mean-value k-point, away from Γ, VASP relaxed nine defect structures with PBEsol, and then, with r²SCAN+rVV10, the best at each charge that the defect held. A relaxation stops, often at its first step in the second functional, once it is predicted to gain under 4 meV more in the first or 8 meV in the second, and that gain is counted. One that runs out of steps may have up to 50 meV left. The size correction (after Kumagai and Oba) uses a static permittivity taken as 6.1 to 10.4 by axis. In our DFT code's perturbation theory with r²SCAN a polar vibration is too near zero in frequency to fix the permittivity, and that vibration is taken as real and very soft. Of two sites it is on the one that is lowest at a charge of +1, by 0.00 eV in PBEsol. Its other charges were started only there, and on another site its levels may differ.", "VASP then ran DD-RSH-CAM on three of the defect's structures and on the perfect cell, with the atoms held. Those are the states that were stable in r²SCAN or might become so, and the hybrid hasn't tested any other charge. The valence-band top is the perfect cell's highest level, moved by r²SCAN's step from its k-point to the true top, and the gap of 2.2 eV is DD-RSH-CAM's by our DFT code. DD-RSH-CAM's share of exact exchange falls from 100% at short range to 15% at long range, which is the inverse of the crystal's electronic permittivity, and is half way between at 0.4 Å.", "As the Fermi level rises through the gap, the defect's charge goes from +1 to 0, then −1. (+1/0) lies 0.98 eV above the valence-band top and 1.23 eV below the conduction-band bottom. (0/−1) lies 1.13 eV above the valence-band top and 1.08 eV below the conduction-band bottom.", "Counting from the valence-band top, the study from r²SCAN+rVV10's energies, in HSE06's gap of 1.8 eV, has (+1/0) at 0.71 eV; (0/−1) at 0.81 eV. That puts (+1/0) 1.13 eV and (0/−1) 1.03 eV below HSE06's conduction-band bottom.", "At a charge of +1, it has 3 Ga at 2.19 to 2.21 Å, where Se had 3 Ga at 2.46 Å, and lies 0.7 Å off the site. At a charge of 0, with one unpaired electron and 41% of the atoms' spin on one Ga, it has 2 Ga at 1.99 to 2.04 Å, where Se had 3 Ga at 2.46 Å (of which 1 Ga is now 2.75 Å away), and lies 0.8 Å off the site. At a charge of −1, it has 2 Ga at 1.90 to 2.16 Å, where Se had 3 Ga at 2.46 Å (of which 1 Ga is now 2.89 Å away), and lies 0.9 Å off the site.", "The charge 0 is stable by only 0.07 eV, which is within this method's error, so it may not be stable at all."]}, "run_times": {"this_property": ["Our DFT code, r²SCAN DFPT permittivity and Born charges with their ground state (8 atoms, 128 k-points, 432-point k-mesh for the density and further k-points of its own for the field's response): 27 s on 16 vCPUs (AMD EPYC).", "Our DFT code, RPA@r²SCAN dielectric matrix at one q-point with its ground state (8 atoms, 4 k-points, 818 empty bands, 150 eV screening cutoff): 10 s on 16 vCPUs (AMD EPYC).", "Our DFT code, DD-RSH-CAM single point (8 atoms, 98 k-points): 42 s on 16 vCPUs (AMD EPYC).", "Our DFT code, DD-RSH-CAM's screened stand-in single point with band energies (8 atoms, 98 k-points, bands at 3 k-points): 71 s on 16 vCPUs (AMD EPYC).", "Our DFT code, r²SCAN single point, 2 runs (8 atoms): 8 s (72 k-points) and 13 s (300 k-points) on 4 vCPUs (AMD EPYC).", "Our DFT code, r²SCAN single point with band energies, 3 runs (8 atoms): from 9 s (128 k-points, bands at 4 k-points) to 17 s (72 k-points, bands at 56 k-points) on 4 vCPUs (AMD EPYC), summing to 36 s.", "Our DFT code, HSE06 single point with band energies (8 atoms, 98 k-points, bands at 3 k-points): 63 s on 16 vCPUs (AMD EPYC).", "Our DFT code, r²SCAN DFPT Γ-point phonons, permittivity and Born charges with their ground state (8 atoms, 128 k-points, 432-point k-mesh for the density and further k-points of its own for the field's response): 59 s on 16 vCPUs (AMD EPYC).", "pydefect, finite-size charge corrections, 10 runs: 2 to 3 s each on 4 vCPUs, summing to 21 s.", "Its runs, timed or not, include those on the perfect crystal, and the semilocal search for the defect's structures."]}}